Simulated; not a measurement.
{"formula": "Li5In4", "space_group": "P-3m1", "property": "Bader charges", "method": {"name": "r²SCAN, with Bader's analysis of the density", "program": "our DFT code", "known_error": "In our tests on over 100 crystals, our DFT code's and VASP's mean charges of an element differed by 0.01 e in the median, and by about 0.3 e at most, in perchlorates, where our DFT code's match a calculation with all the electrons."}, "notes": ["Sites are numbered by element in the order of the structure's list, and are given only where an element's atoms differ by 0.05 e or more.", "A Bader charge is not an oxidation state: in a salt it's usually smaller, and in an alloy it also counts how the atoms share the space.", "Our own script averages the atoms' charges, and gives any maximum of the density on a bond between two like atoms of a non-metal or metalloid to those atoms.", "Electrons between the atoms, as in an electride, count as an atom's unless the density has a maximum there."], "values": {"mean_charges_e": {"Li": 0.86, "In": -1.07}, "charges_of_unlike_sites_e": {"In1": -0.9, "In2": -1.25}, "mean_basin_volumes_Å3": {"Li": 4.1, "In": 38.3}}, "structure": {"cell": {"a": 4.765, "c": 8.831}, "sites": [["Li", "1a", 0, 0, 0], ["Li", "2d", "1/3", "2/3", 0.1202], ["Li", "2d", "1/3", "2/3", 0.4514], ["In", "2c", 0, 0, 0.3321], ["In", "2d", "1/3", "2/3", 0.7915]], "relaxed_in": "r²SCAN", "starting_structure": "a calculated one from the Materials Project"}, "ground_state": {"method": "r²SCAN", "program": "our DFT code", "energy_above_hull_meV_per_atom": 0, "magnetic_order": "none"}, "run_times": {"this_property": ["Our DFT code, r²SCAN single point with Bader charges (9 atoms, 576 k-points): 11 s on 4 vCPUs (AMD EPYC)."]}}